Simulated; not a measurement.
{"formula": "Y2MgRhO6", "space_group": "P2_1/c", "property": "effective masses", "method": {"name": "r²SCAN without spin–orbit coupling or phonons, as the bare bands' conductivity masses, averaged over each edge's carriers at 300 K", "program": "The DFT code and BoltzTraP2 26.3.1", "known_error": "We have no test on magnets or on bands as narrow as its electrons' and holes', whose masses depend strongly on the functional, and whose real carriers often hop as small polarons."}, "notes": ["A carrier's mass is the harmonic mean over directions.", "The distance to the next band is the least at one k-point, among the states within 0.1 eV of the edge.", "The moments are held in their order, which a real crystal may have lost at 300 K. Another order, even of nearly the same energy, can halve or double a heavy mass.", "Values are capped at 50 mₑ. A heavier mass is only rough, and the interpolation's noise can make it far too light.", "The remaining notes are on the crystal's structure and ground state.", "r²SCAN can choose the wrong magnetic order, or give one to a crystal that really has none."], "caution": "Some of these results are doubtful; see the notes after them.", "values": {"electron_mass_mₑ": 13, "electron_masses_by_direction_mₑ": {"along b": 7.3, "at 8° from c": 14, "at 8° from the normal to the bc plane": "over 50"}, "electron_density_of_states_mass_mₑ": 12, "effective_density_of_conduction_states_at_300_K_per_cm3": 1e+21, "distance_to_the_next_conduction_band_of_its_spin_eV": 0.0, "hole_mass_mₑ": 6.5, "hole_masses_by_direction_mₑ": {"along b": 3.5, "at 14° from a": 7.3, "at 14° from the normal to the ab plane": 24}, "hole_density_of_states_mass_mₑ": 8.8, "effective_density_of_valence_states_at_300_K_per_cm3": 6.6e+20, "distance_to_the_next_valence_band_of_its_spin_eV": 0.0}, "structure": {"cell": {"a": 5.295, "b": 5.64, "c": 9.279, "beta": 125.14}, "sites": [["Y", "4e", 0.2703, 0.0728, 0.7474], ["Mg", "2a", 0, 0, 0], ["Rh", "2d", 0.5, 0, 0.5], ["O", "4e", 0.1378, 0.0404, 0.2537], ["O", "4e", 0.2491, 0.6952, 0.0597], ["O", "4e", 0.3773, 0.2015, 0.0598]], "relaxed_in": "r²SCAN", "starting_structure": "a calculated one from the Open Quantum Materials Database"}, "ground_state": {"method": "r²SCAN", "program": "dft", "energy_above_hull_meV_per_atom": 20, "magnetic_order": "antiferromagnetic"}, "notes_on_the_results": {"notes": ["Electrons: 7.35 mₑ along b, 13.9 at 8° from c and 54 at 8° from the normal to the bc plane, with a harmonic mean of 13.3. Their density-of-states mass, with all bands and valleys, is 12.0 mₑ. At the edge's own wavevector, the next band of its spin lies 0.03 eV higher. Among the states within 0.1 eV of the edge, that vertical distance falls to zero.", "The gap of these bands, 0.27 eV, is well under HSE06's, 1.66, but HSE06 can overstate the gaps of such compounds, so either may be the nearer.", "The real crystal may be a metal, without these band edges.", "The magnetic cell is twice as large as the crystal's primitive cell. That folds the bands, so the next band can be the same one, brought from another wavevector.", "The remaining notes are on the crystal's structure and ground state.", "Without a U, the gap in r²SCAN of a compound with moments on an open d shell can be several times too narrow.", "The ground state leaves out spin–orbit coupling, which is strong on Rh, and can change or remove the moments, and with them the order and any gap."]}, "run_times": {"this_property": ["r²SCAN single point with band energies, 6 runs (40 atoms, 210 k-points, spin-polarised): from 47 s (bands at 2 k-points) to 2.6 min (bands at 320 k-points) on 16 vCPUs (AMD EPYC), summing to 11 min.", "BoltzTraP2, band interpolation and Boltzmann transport (40 atoms, 20 bands, 421 irreducible k-points): 7 s on 4 vCPUs (AMD EPYC).", "Together these used 3.1 vCPU-hours."]}}